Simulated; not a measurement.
{"material": "amorphous SiO₂/largely crystalline HfO₂ with an oxide layer of 50% La and 50% Sm", "family": "dipole layers between amorphous silica and largely crystalline hafnia", "design": {"dopant": "La", "codopant": "Sm", "share": 50}, "added_cations_1e14_per_cm2": {"La": 3.63, "Sm": 3.63}, "method": "Learned potentials made this structure. NEP89 quenched the two films, and PET-MAD relaxed them, and then, with every mass set to 25 u, melted the middle of the stack at 5000 K, held it at 3200 K for 4.5 ps, cooled it to 1400 K in 9 ps and then to 100 K, and relaxed it. r²SCAN in our DFT code at 500 eV (PAW, Γ point, dipole correction) then relaxed it for up to 12 steps, towards 0.12 eV/Å. Atoms tagged 0 stayed where the potentials put them, and those tagged 2 moved as one body. The undoped stacks' and crystalline oxides' values were calculated beforehand in our DFT code, with the same PAW files. A threshold shift is the vacuum step of a blank, which is the same stack with a layer of HfO₂, less this stack's. The learned potential is poor for open 4f shells, so it melted Y in place of Sm, and only the DFT relaxation tells the two apart. There Sm is trivalent, with its 4f electrons held in the core, so their levels are left out of the gap.", "check_against_measurements": "This method missed its check: for six elements, differences between mean shifts were 0.32 V off, where 0.25 was allowed and predicting no change gives 0.44. That supports a large change's direction, and not its size. The other quantities are unchecked. No measured shift was compared for Sm.", "limits": "There is no silicon channel, gate metal or fixed charge, and the layer was put at the interface by hand. The potentials have no explicit long-range electrostatics. PET-MAD's energies favour large dipoles more than r²SCAN's do, so it probably exaggerates differences between layers. The slab's free faces can set its gap. The melt's height is fixed by an assumed volume for each oxide, which the added thickness mostly repeats.", "note": "This is one small glass. Its step scatters from glass to glass by 0.6 to 1.2 V, depending on the layer, so only the mean of many is a prediction. A state's shares are as our DFT code divides it among the atoms, and another division would give other shares.", "caution": "Some of these results are doubtful; see the notes after them.", "zero_of_the_shifts": "The blank only adds HfO₂ to HfO₂, which should shift nothing, yet its vacuum step lies 0.26 ± 0.05 V from that of the stack with no layer, for an unknown cause. So the zero of these shifts is unsure by about that much, and those from the blank were mostly more negative than the measured ones.", "threshold_shift_of_all_cells_V": {"mean": -0.546, "standard_error": 0.072, "cells": 128, "mean_from_the_stack_with_no_layer": -0.282}, "r2SCAN": {"vacuum_step_hafnia_less_silica_eV": -2.219, "slab_gap_eV": 3.774, "highest_filled_state_shares": {"O": 0.95, "Si": 0.03, "Hf": 0.0, "La": 0.0, "Sm": 0.01}, "lowest_empty_state_shares": {"O": 0.4, "Si": 0.0, "Hf": 0.59, "La": 0.0, "Sm": 0.0}, "threshold_shift_V": 0.539, "largest_force_left_eV_per_angstrom": 0.438, "dopants": {"La": {"effective_coordination_number": 5.23, "oxygen_bond_angstrom": 2.449, "share_of_its_oxygens_on_Si": 0.43, "share_of_its_oxygens_on_Hf": 0.61}, "Sm": {"effective_coordination_number": 5.04, "oxygen_bond_angstrom": 2.305, "share_of_its_oxygens_on_Si": 0.67, "share_of_its_oxygens_on_Hf": 0.28}}, "Si_O_Si_bridges": 41, "oxygens_on_one_Si": 14, "O_O_bonds": 0}, "structure_from_the_learned_potentials": {"cell_angstrom": [10.5, 10.5, 30.0], "elements": "O O Si O O Si O Si Si O O O Si O O O O O O O O O O Si O O O O O Si Si O Si Si O O O O Si O O O O Si Si O Si Si Si O O Si Si O Si O O O Si O O O Si O Si O O Si O O O Si O O Hf O O O Hf O Hf O O O O O O Hf O O Hf O O O O O Hf O Hf O Hf O Hf O Hf Hf O Hf Hf Hf O Hf O O Hf O O Hf O Hf O Hf O O O O O O O O Hf Hf O Hf O O O O Hf O Hf O O O O O O O La O La O O La La O O O Sm Sm O Sm O Sm", "tags": "10111001000001111011110001100110010111100010001010000010110100100001101012122121121112211211112112221122221222212121212211221221111211122221121211111111111111111111", "positions_angstrom": [[6.496, 6.742, 11.141], [4.267, 9.809, 9.087], [2.523, 2.803, 10.787], [6.098, 2.672, 13.858], [0.42, 9.762, 12.856], [1.011, 0.326, 7.04], [6.202, 9.382, 7.167], [7.648, 2.529, 13.446], [4.406, 6.244, 7.508], [1.91, 1.123, 5.938], [3.037, 5.492, 7.899], [6.726, 3.792, 5.479], [10.164, 8.204, 6.927], [1.177, 6.631, 10.259], [6.633, 1.143, 11.026], [2.845, 9.875, 13.747], [8.355, 3.471, 14.581], [7.624, 4.59, 7.897], [2.359, 9.526, 10.961], [6.68, 9.789, 18.274], [3.825, 3.213, 11.584], [2.752, 1.357, 10.137], [8.337, 10.475, 8.157], [10.288, 6.881, 9.468], [7.386, 8.302, 9.206], [1.998, 3.87, 9.658], [7.951, 8.744, 12.004], [5.408, 3.419, 7.761], [9.9, 5.67, 8.463], [1.955, 9.301, 12.526], [3.916, 9.787, 15.09], [10.489, 1.35, 7.745], [3.357, 1.663, 6.465], [2.243, 6.564, 11.468], [8.288, 2.269, 6.825], [2.285, 3.461, 14.218], [3.762, 6.766, 11.02], [2.147, 5.207, 12.328], [7.672, 7.76, 10.717], [9.252, 4.658, 5.975], [2.946, 2.609, 7.746], [0.332, 9.541, 6.314], [3.262, 0.36, 16.173], [2.288, 4.052, 8.074], [7.985, 3.82, 6.507], [8.599, 2.178, 9.461], [7.456, 2.437, 10.625], [4.647, 9.438, 7.546], [2.815, 10.354, 9.624], [0.233, 6.815, 6.292], [1.908, 10.267, 8.264], [6.268, 4.406, 8.75], [8.918, 1.454, 8.064], [4.84, 5.424, 6.143], [1.378, 3.947, 12.982], [10.433, 8.205, 8.541], [5.086, 8.651, 12.254], [6.522, 3.708, 10.15], [7.622, 9.087, 7.82], [9.156, 7.011, 10.644], [4.16, 0.255, 6.693], [5.475, 5.844, 8.717], [9.671, 4.347, 14.879], [4.175, 7.852, 7.299], [10.364, 5.351, 6.93], [8.543, 8.26, 6.768], [1.026, 4.237, 7.073], [5.099, 7.086, 11.977], [5.024, 6.089, 13.246], [4.233, 2.712, 5.549], [8.136, 3.063, 11.99], [5.255, 3.833, 6.164], [9.394, 9.248, 15.189], [6.695, 0.825, 24.461], [7.682, 2.639, 20.463], [6.698, 4.325, 24.471], [1.444, 0.823, 24.461], [7.952, 0.434, 20.571], [2.74, 9.566, 24.092], [5.346, 10.342, 14.636], [8.922, 6.216, 20.539], [9.466, 2.573, 22.702], [5.068, 0.641, 20.824], [9.518, 6.268, 18.644], [8.186, 1.008, 13.631], [9.137, 7.825, 24.513], [6.744, 6.072, 22.509], [8.177, 5.893, 17.143], [8.388, 3.82, 17.275], [6.74, 9.575, 22.504], [3.476, 5.696, 20.545], [9.42, 2.42, 19.477], [4.913, 8.306, 20.749], [2.63, 1.201, 20.056], [6.744, 2.582, 22.507], [2.077, 5.921, 16.741], [0.907, 2.69, 20.317], [1.492, 6.069, 22.509], [2.742, 2.569, 24.095], [6.696, 7.826, 24.462], [6.447, 9.575, 20.184], [0.028, 4.435, 20.927], [7.992, 9.572, 24.087], [4.212, 9.568, 22.702], [0.078, 0.823, 22.987], [7.993, 2.571, 24.091], [2.621, 3.912, 20.237], [7.992, 6.072, 24.094], [2.741, 6.067, 24.096], [0.077, 7.822, 22.988], [3.886, 7.819, 24.519], [4.265, 2.515, 19.961], [3.89, 4.317, 24.521], [8.412, 1.077, 16.668], [5.326, 7.819, 22.991], [10.382, 7.82, 20.893], [4.215, 6.07, 22.708], [8.277, 9.539, 17.057], [1.444, 7.819, 24.464], [0.081, 4.322, 22.992], [4.987, 4.322, 20.909], [9.514, 9.614, 20.366], [9.137, 0.82, 24.512], [9.464, 9.573, 22.696], [7.894, 8.094, 20.394], [3.885, 0.814, 24.514], [1.495, 2.579, 22.508], [2.516, 9.478, 18.74], [0.189, 0.705, 20.913], [3.822, 2.407, 17.974], [3.117, 9.388, 20.68], [5.331, 4.322, 22.995], [3.74, 6.176, 18.718], [2.349, 0.824, 17.846], [6.298, 5.327, 17.182], [4.217, 2.572, 22.708], [1.49, 9.57, 22.505], [9.14, 4.32, 24.515], [5.326, 0.82, 22.989], [7.635, 7.718, 16.654], [9.723, 2.356, 17.491], [1.448, 4.322, 24.47], [0.618, 0.807, 16.805], [9.465, 6.072, 22.705], [3.886, 8.318, 15.765], [10.45, 4.559, 13.466], [4.344, 4.29, 15.761], [1.24, 2.765, 11.878], [10.331, 0.747, 14.573], [1.185, 2.725, 18.282], [9.614, 7.86, 13.467], [0.098, 3.411, 15.839], [7.845, 4.594, 20.464], [1.368, 7.344, 18.339], [6.143, 2.98, 16.715], [6.225, 2.526, 19.187], [2.453, 7.56, 20.556], [9.284, 5.831, 15.38], [6.342, 10.303, 12.703], [2.324, 3.839, 16.47], [1.729, 7.659, 12.605], [4.438, 4.044, 13.437], [9.734, 9.323, 18.421], [4.438, 6.4, 16.587]]}, "structure_after_r2SCAN": {"cell_angstrom": [10.5, 10.5, 30.0], "elements": "O O Si O O Si O Si Si O O O Si O O O O O O O O O O Si O O O O O Si Si O Si Si O O O O Si O O O O Si Si O Si Si Si O O Si Si O Si O O O Si O O O Si O Si O O Si O O O Si O O Hf O O O Hf O Hf O O O O O O Hf O O Hf O O O O O Hf O Hf O Hf O Hf O Hf Hf O Hf Hf Hf O Hf O O Hf O O Hf O Hf O Hf O O O O O O O O Hf Hf O Hf O O O O Hf O Hf O O O O O O O La O La O O La La O O O Sm Sm O Sm O Sm", "tags": "10111001000001111011110001100110010111100010001010000010110100100001101012122121121112211211112112221122221222212121212211221221111211122221121211111111111111111111", "positions_angstrom": [[6.481, 6.847, 11.201], [4.267, 9.809, 9.087], [2.521, 2.766, 10.711], [6.216, 2.576, 13.715], [0.386, 9.85, 12.655], [1.011, 0.326, 7.04], [6.202, 9.382, 7.167], [7.811, 2.631, 13.405], [4.406, 6.244, 7.508], [1.91, 1.123, 5.938], [3.037, 5.492, 7.899], [6.726, 3.792, 5.479], [10.164, 8.204, 6.927], [1.185, 6.652, 10.262], [6.599, 1.215, 10.972], [2.739, 10.136, 13.551], [8.246, 3.903, 14.355], [7.624, 4.59, 7.897], [2.317, 9.406, 10.837], [6.787, 9.929, 17.928], [3.881, 3.195, 11.393], [2.703, 1.291, 10.158], [8.337, 10.475, 8.157], [10.288, 6.881, 9.468], [7.386, 8.302, 9.206], [1.943, 3.847, 9.637], [7.934, 8.848, 11.972], [5.408, 3.419, 7.761], [9.9, 5.67, 8.463], [1.887, 9.339, 12.391], [3.676, 10.158, 14.983], [10.489, 1.35, 7.745], [3.357, 1.663, 6.465], [2.275, 6.657, 11.442], [8.288, 2.269, 6.825], [2.347, 3.502, 14.059], [3.805, 6.869, 11.0], [2.308, 5.243, 12.223], [7.699, 7.813, 10.724], [9.252, 4.658, 5.975], [2.946, 2.609, 7.746], [0.332, 9.541, 6.314], [3.0, 0.954, 15.746], [2.288, 4.052, 8.074], [7.985, 3.82, 6.507], [8.599, 2.178, 9.461], [7.471, 2.478, 10.595], [4.647, 9.438, 7.546], [2.811, 10.318, 9.592], [0.233, 6.815, 6.292], [1.908, 10.267, 8.264], [6.268, 4.406, 8.75], [8.918, 1.454, 8.064], [4.84, 5.424, 6.143], [1.441, 4.035, 12.838], [10.433, 8.205, 8.541], [5.031, 8.86, 12.198], [6.531, 3.763, 10.171], [7.622, 9.087, 7.82], [9.146, 7.024, 10.629], [4.16, 0.255, 6.693], [5.475, 5.844, 8.717], [9.684, 4.59, 14.586], [4.175, 7.852, 7.299], [10.364, 5.351, 6.93], [8.543, 8.26, 6.768], [1.026, 4.237, 7.073], [5.088, 7.3, 11.957], [4.996, 6.39, 13.32], [4.233, 2.712, 5.549], [8.216, 3.097, 11.908], [5.255, 3.833, 6.164], [9.949, 9.716, 15.25], [6.703, 1.313, 24.138], [7.745, 3.12, 20.208], [6.706, 4.812, 24.148], [1.452, 1.311, 24.138], [7.946, 0.88, 20.203], [2.748, 10.053, 23.769], [5.227, 10.33, 14.682], [9.004, 6.692, 20.19], [9.473, 3.06, 22.379], [5.064, 1.07, 20.488], [9.458, 6.802, 18.27], [8.531, 1.232, 13.728], [9.145, 8.312, 24.19], [6.751, 6.559, 22.186], [8.267, 6.384, 16.737], [8.486, 4.331, 16.964], [6.748, 10.062, 22.181], [3.55, 6.222, 20.085], [9.465, 2.935, 19.213], [4.947, 8.721, 20.463], [2.627, 1.731, 19.804], [6.752, 3.069, 22.184], [2.201, 6.363, 16.095], [0.938, 3.204, 20.026], [1.5, 6.557, 22.186], [2.75, 3.056, 23.772], [6.704, 8.314, 24.139], [6.493, 9.976, 19.84], [0.063, 4.949, 20.608], [7.999, 10.059, 23.764], [4.22, 10.055, 22.379], [0.086, 1.31, 22.664], [8.0, 3.058, 23.768], [2.67, 4.424, 19.884], [8.0, 6.559, 23.771], [2.749, 6.554, 23.774], [0.085, 8.309, 22.665], [3.893, 8.306, 24.196], [4.305, 2.998, 19.715], [3.898, 4.805, 24.198], [8.268, 1.532, 16.64], [5.334, 8.307, 22.668], [10.407, 8.294, 20.613], [4.222, 6.557, 22.385], [8.436, 9.999, 16.74], [1.452, 8.306, 24.141], [0.089, 4.81, 22.669], [5.024, 4.83, 20.574], [9.542, 10.069, 20.08], [9.144, 1.307, 24.189], [9.471, 10.061, 22.373], [7.93, 8.552, 20.152], [3.892, 1.301, 24.192], [1.502, 3.066, 22.185], [2.757, 10.045, 18.424], [0.192, 1.187, 20.597], [3.898, 2.822, 17.72], [3.16, 9.851, 20.382], [5.339, 4.809, 22.672], [3.736, 6.581, 18.209], [2.365, 1.356, 17.639], [6.381, 5.904, 16.792], [4.225, 3.059, 22.385], [1.498, 10.057, 22.182], [9.148, 4.808, 24.192], [5.334, 1.307, 22.666], [7.949, 8.193, 15.845], [9.723, 2.763, 17.24], [1.455, 4.809, 24.146], [0.575, 1.212, 16.736], [9.472, 6.559, 22.382], [3.317, 8.817, 15.844], [10.486, 4.649, 13.181], [4.489, 4.546, 15.457], [1.287, 2.761, 11.844], [10.986, 1.035, 14.352], [1.21, 3.217, 18.008], [9.481, 8.204, 13.688], [0.097, 3.629, 15.521], [7.905, 5.062, 20.228], [1.747, 7.984, 17.604], [6.269, 3.428, 16.545], [6.27, 3.014, 18.943], [2.499, 8.044, 20.112], [9.459, 6.108, 15.061], [6.391, 10.474, 12.748], [2.405, 4.257, 16.239], [1.815, 7.708, 12.639], [4.601, 4.123, 13.181], [9.777, 9.751, 18.161], [4.57, 6.827, 15.807]]}, "notes_on_the_results": {"known_limit": "Where our DFT code holds a lanthanide's 4f shell in the core, it uses pslibrary's PAW files with an added f projector. That projector was set by agreement with VASP, so a repeat in VASP isn't wholly independent. "}, "run_times": ["melt and quench of 2 cells with the learned potential PET-MAD, 64 runs (164 atoms): 2,513 to 6,662 s each on 4 vCPUs (AMD EPYC, Intel Xeon).", "r²SCAN relaxation in our DFT code, 128 runs (164 atoms): 166 to 1,082 s each on 16 vCPUs (AMD EPYC, Intel Xeon).", "HSE06 single point in our DFT code, 4 runs (164 atoms): 564 to 1,004 s each on 16 vCPUs (AMD EPYC, Intel Xeon)."]}